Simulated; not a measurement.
{"formula": "Na4CrO5", "space_group": "I4", "property": "relaxed structure and formation energy", "method": {"name": "r²SCAN", "program": "dft", "known_error": "On oxides and halides in our tests, it missed measured formation enthalpies by 0.07 eV per atom and volumes by 1% on average. Its competing phases and elements may have used any of our builds. Put on one zero, their energies agreed within 0.13 meV per atom in nine of ten, but about one magnetic run in fifty ended in another state."}, "notes": ["A learned potential took the relaxation's first steps, and DFT finished it. No distortion of lower symmetry was looked for, except any that an order of spins or orbitals brings, so the crystal may be unstable against one.", "The hull is built from a list of measured and predicted phases of these elements, in the same method. Most of those were relaxed by a learned potential and then loosely by DFT, which in a few left the potential's cell as it was.", "In our tests the cohesive energies of 22 transition metals missed by 0.4 eV per atom on average, and a compound carries its elements' errors in proportion.", "A label such as O1 counts that element's sites, in the structure's order.", "The formation energy is relative to bcc Na, antiferromagnetic bcc Cr and O₂ molecules.", "The gap in r²SCAN is typically 20 to 30% too narrow, by our tests."], "structure": {"cell": {"a": 6.995, "c": 4.851}, "sites": [["Na", "8c", 0.0963, 0.3003, 0], ["Cr", "2a", 0, 0, 0.4412], ["O", "2a", 0, 0, 0.0984], ["O", "8c", 0.0758, 0.2381, 0.5214]], "relaxed_in": "r²SCAN", "before_relaxation": {"source": "a calculated one from the Alexandria database", "space_group": "I4", "cell": {"a": 7.12, "c": 4.978}, "sites": [["Na", "8c", 0.0989, 0.2985, 0], ["Cr", "2a", 0, 0, 0.4474], ["O", "2a", 0, 0, 0.1064], ["O", "8c", 0.0741, 0.2379, 0.5264]]}}, "values": {"formation_energy_eV_per_atom": -1.818, "energy_above_hull_meV_per_atom": 34, "cohesive_energy_eV_per_atom": 4.02, "band_gap_eV": 1.36, "gap_is_direct": false, "least_direct_gap_eV": 1.4, "density_g_per_cm3": 3.13, "volume_Å3_per_atom": 11.87, "magnetic_order": "none", "dimensions_of_bonding": 3, "is_polar": true, "nearest_neighbours_Å": {"Cr–O": 1.66, "Na–O": 2.25}, "neighbours": {"Na": "6 O at 2.25 to 2.65 Å", "Cr": "5 O (1 at 1.66 and 4 at 1.79 Å) [CrO₅ square pyramid]", "O1": "1 Cr at 1.66 Å and 4 Na at 2.26 Å", "O2": "1 Cr at 1.79 Å and 5 Na at 2.25 to 2.65 Å"}, "shortest_distances_of_other_pairs_Å": {"Na–Cr": 3.07, "Na–Na": 3.1}, "lowest_mixture_of_other_formulas": [{"formula": "Na2CrO4", "space_group": "Cmcm", "share_of_atoms": 0.7, "formation_energy_eV_per_atom": -2.063, "structure_is_from": "the Materials Project"}, {"formula": "Na2O", "space_group": "Fm-3m", "share_of_atoms": 0.3, "formation_energy_eV_per_atom": -1.356, "structure_is_from": "the Materials Project"}], "energy_above_that_mixture_meV_per_atom": 34}, "notes_on_the_results": {"notes": ["Through its 6 O, Na shares edges with 9 Na and 2 Cr, and corners with 5 Na (Na–O–Na 155 to 159°) and 2 Cr. Through its 5 O, Cr shares edges with 8 Na, and corners with 8 Na.", "Another structure of this formula, one built by analogy with a form of Na₄WO₅, in space group P-1, lies 25 meV per atom above the crystal.", "The relaxed crystal is itself among the listed phases, one from Alexandria.", "No moments survive from a start with parallel spins.", "The band gap is indirect, from the zone-boundary point k = (1, 0, 0) to the zone-boundary point k = (0.5, 0, 0.5). The least direct gap lies at a point near k = (0.8, 0.2, 0). Here k is in the reciprocal axes of the conventional cell."]}, "run_times": {"relaxation_and_ground_state": ["The learned potential PET-OMat, first guess at the structure, which DFT may not use (10 atoms): 8 s on 4 vCPUs (AMD EPYC).", "r²SCAN single point (10 atoms, 96 k-points, spin-polarised): 12 s on 4 vCPUs (Intel Xeon Platinum 8124M).", "r²SCAN single point (10 atoms, 320 k-points): 5 s on 16 vCPUs (Intel Xeon).", "r²SCAN relaxation (10 atoms, 96 k-points, 7 steps): 13 s on 4 vCPUs (Intel Xeon Platinum 8488C).", "r²SCAN single point with band energies, 2 runs (10 atoms, 96 k-points): 7 s (bands at 41 k-points) and 9 s (bands at 92 k-points) on 4 vCPUs.", "Together these used 4.6 vCPU-minutes."]}}